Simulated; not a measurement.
{"formula": "K4VBr6", "space_group": "R-3c", "property": "Bader charges", "method": {"name": "r²SCAN+U+rVV10 (U = 1 eV on V), with Bader's analysis of the density", "program": "our DFT code", "known_error": "In our tests on over 100 crystals, our DFT code's and VASP's mean charges of an element differed by 0.01 e in the median, and by about 0.3 e at most, in perchlorates, where our DFT code's match a calculation with all the electrons."}, "notes": ["A Bader charge is not an oxidation state: in a salt it's usually smaller, and in an alloy it also counts how the atoms share the space.", "Our own script averages the atoms' charges, and gives any maximum of the density on a bond between two like atoms of a non-metal or metalloid to those atoms.", "The remaining notes are on the crystal's structure and ground state.", "In our tests on five chlorides and bromides, the gap in r²SCAN with a U was up to 1.5 eV too narrow.", "r²SCAN+U+rVV10 can choose the wrong magnetic order, or give one to a crystal that really has none."], "caution": "The crystal's structure or ground state is in some doubt; see the notes after the results.", "structure": {"cell": {"a": 12.45, "c": 15.421}, "sites": [["K", "6a", 0, 0, 0.25], ["K", "18e", 0.3789, 0, 0.25], ["V", "6b", 0, 0, 0], ["Br", "36f", 0.0325, 0.1902, 0.3997]], "relaxed_in": "r²SCAN+U+rVV10 (U = 1 eV on V)", "starting_structure": "a guess, made by putting other elements into another crystal's structure, and relaxing or resizing it with learned potentials"}, "values": {"mean_charges_e": {"K": 0.85, "V": 1.35, "Br": -0.79}, "mean_basin_volumes_Å3": {"K": 21.5, "V": 12.5, "Br": 39.9}}, "ground_state": {"method": "r²SCAN+U+rVV10", "program": "our DFT code", "energy_above_hull_meV_per_atom": 0, "magnetic_order": "antiferromagnetic", "kind_of_order_is_decided_in_this_method": false}, "notes_on_the_results": {"notes": ["The basins leave out 2% of the cell, where the density is under 0.001 electrons per bohr³.", "The remaining notes are on the crystal's structure and ground state.", "The magnetic order is undecided, since the lowest states are too close to rank with confidence. The spins lie 7.6 Å or more apart and hardly couple, so they would be paramagnetic at all but the lowest temperatures.", "The gap depends on the order: in r²SCAN+U+rVV10 and on the same k-points, another state, with a net moment of 3.0 μB per formula unit, has a gap that is 0.09 eV narrower."]}, "run_times": {"this_property": ["Our DFT code, r²SCAN+U+rVV10 single point with Bader charges (22 atoms, 54 k-points, spin-polarised): 59 s on 16 vCPUs (Intel Xeon)."]}}